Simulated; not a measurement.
{"formula": "Sc3Ir4Zn", "space_group": "P4/mmm", "property": "plasma frequency and Fermi velocity", "method": {"name": "r²SCAN", "program": "The DFT code and BoltzTraP2 26.3.1", "known_error": "In our tests on 28 metals, its plasma frequencies missed the measured ones by 13% in the median and were mostly too high, most of all in the magnets Fe and FeSn, at 1.7 and 2.6 times the measured."}, "notes": ["BoltzTraP2 interpolated the bands from 396 irreducible k-points. The sums over the Fermi surface are at 300 K, without spin–orbit coupling. The plasma frequency is Drude's, unscreened. All electrons are taken to have one mean free path λ, which isn't calculated. Correlations that make electrons heavier are left out."], "structure": {"cell": {"a": 3.179, "c": 12.484}, "sites": [["Sc", "1a", 0, 0, 0], ["Sc", "2g", 0, 0, 0.261], ["Ir", "2h", 0.5, 0.5, 0.1288], ["Ir", "2h", 0.5, 0.5, 0.3865], ["Zn", "1b", 0, 0, 0.5]], "relaxed_in": "r²SCAN", "starting_structure": "a calculated one from the Alexandria database"}, "values": {"plasma_frequency_eV": 5.19, "rms_fermi_velocity_1e5_m_per_s": 7.84, "resistivity_times_mean_free_path_1e-16_ohm_m2": 15.2, "lowest_plasma_frequency_eV": 4.95, "highest_plasma_frequency_eV": 5.64, "resistivity_times_mean_free_path_along_best_axis_1e-16_ohm_m2": 12.5, "resistivity_times_mean_free_path_along_worst_axis_1e-16_ohm_m2": 17.1}, "ground_state": {"method": "r²SCAN", "program": "dft", "energy_above_hull_meV_per_atom": 3, "magnetic_order": "none"}, "notes_on_the_results": {"notes": ["The plasma frequency is 4.95 eV in the ab plane and 5.64 along c, with a root mean square of 5.19. On their own k-mesh, these sums have 0.26 states per eV and atom at the Fermi level.", "The resistivity times λ is 17.1 × 10⁻¹⁶ Ω m² in the ab plane and 12.5 along c, with a harmonic mean of 15.2."]}, "run_times": {"this_property": ["r²SCAN single point with band energies, 2 runs (8 atoms, 392 k-points): 13 s (bands at 77 k-points) and 25 s (bands at 180 k-points) on 4 vCPUs (AMD EPYC).", "r²SCAN single point with band energies, 3 runs (8 atoms, 392 k-points): from 14 s to 16 s (both of those: bands at 320 k-points) on 16 vCPUs (AMD EPYC), summing to 44 s.", "BoltzTraP2, band interpolation and Boltzmann transport, 3 runs (8 atoms, 7 bands): from 22 s (77 irreducible k-points) to 23 s (180 irreducible k-points) on 4 vCPUs (AMD EPYC), summing to 67 s.", "Together these used 19 vCPU-minutes."]}}